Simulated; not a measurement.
{"formula": "Y6Mg5In", "space_group": "Cmmm", "property": "relaxed structure and formation energy", "method": {"name": "r²SCAN", "program": "dft", "known_error": "On alloys and other crystals with few anions or none in our tests, it missed measured formation enthalpies by 0.05 eV per atom and volumes by 1.5% on average. Its competing phases and elements may have used any of our builds. Put on one zero, their energies agreed within 0.13 meV per atom in nine of ten, but about one magnetic run in fifty ended in another state."}, "notes": ["A learned potential took the relaxation's first steps, and DFT finished it. No distortion of lower symmetry was looked for, except any that an order of spins or orbitals brings, so the crystal may be unstable against one.", "The hull is built from a list of measured and predicted phases of these elements, in the same method. Most of those were relaxed by a learned potential and then loosely by DFT, which in a few left the potential's cell as it was.", "In our tests the cohesive energies of 22 transition metals missed by 0.4 eV per atom on average, and a compound carries its elements' errors in proportion.", "The states at the Fermi level are averaged over about 0.1 eV.", "A label such as Y1 counts that element's sites, in the structure's order.", "The formation energy is relative to hcp Y (ferromagnetic in r²SCAN, unlike the real metal; the moments lower that metal by about 40 meV per Y atom), hcp Mg and tetragonal In.", "Our list of phases has no other structure of this formula, so none was compared."], "structure": {"cell": {"a": 5.375, "b": 16.15, "c": 7.578}, "sites": [["Y", "4k", 0, 0, 0.2514], ["Y", "8n", 0, 0.3342, 0.2501], ["Mg", "2b", 0.5, 0, 0], ["Mg", "4i", 0, 0.1669, 0], ["Mg", "4j", 0, 0.171, 0.5], ["In", "2c", 0.5, 0, 0.5]], "relaxed_in": "r²SCAN", "before_relaxation": {"source": "a calculated one from the Alexandria database", "space_group": "Cmmm", "cell": {"a": 5.36, "b": 16.117, "c": 7.579}, "sites": [["Y", "4k", 0, 0, 0.2503], ["Y", "8n", 0, 0.3337, 0.2497], ["Mg", "2b", 0.5, 0, 0], ["Mg", "4i", 0, 0.1673, 0], ["Mg", "4j", 0, 0.1697, 0.5], ["In", "2c", 0.5, 0, 0.5]]}}, "values": {"formation_energy_eV_per_atom": -0.218, "energy_above_hull_meV_per_atom": 0, "cohesive_energy_eV_per_atom": 3.19, "band_gap_eV": 0.0, "states_at_fermi_level_per_eV_per_atom": 1.04, "unenhanced_sommerfeld_coefficient_mJ_per_K2_per_mol_of_atoms": 2.45, "density_g_per_cm3": 3.89, "volume_Å3_per_atom": 27.41, "magnetic_order": "none", "dimensions_of_bonding": 3, "is_polar": false, "nearest_neighbours_Å": {"Y–Mg": 3.25, "Y–In": 3.28}, "neighbours": {"Y1": "2 In at 3.28 Å, 6 Mg (2 at 3.29, 2 at 3.30 and 2 at 3.34 Å) and 6 Y (1 at 3.77, 4 at 3.79 and 1 at 3.81 Å)", "Y2": "7 Mg at 3.25 to 3.30 Å, 1 In at 3.28 Å and 6 Y (4 at 3.79 and 2 at 3.82 Å)", "Mg1": "8 Y (4 at 3.28 and 4 at 3.29 Å) [cube]", "Mg2": "8 Y (4 at 3.29 and 4 at 3.30 Å)", "Mg3": "8 Y (2 at 3.25, 4 at 3.29 and 2 at 3.34 Å) and 4 Mg (2 at 3.71 and 2 at 3.79 Å)", "In": "8 Y at 3.28 Å [cube]"}, "shortest_distances_of_other_pairs_Å": {"Mg–In": 3.79}, "lowest_mixture_of_other_formulas": [{"formula": "Y4Mg3In", "space_group": "R-3m", "share_of_atoms": 0.667, "formation_energy_eV_per_atom": -0.269, "structure_is_from": "Alexandria"}, {"formula": "YMg", "space_group": "Pm-3m", "share_of_atoms": 0.333, "formation_energy_eV_per_atom": -0.112, "structure_is_from": "the Materials Project"}], "energy_above_that_mixture_meV_per_atom": -1}, "notes_on_the_results": {"notes": ["The relaxed crystal is itself among the listed phases, one from Alexandria.", "No lower state came from starting with parallel or opposed spins."]}, "run_times": {"relaxation_and_ground_state": ["The learned potential PET-MAD, first guess at the structure, which DFT may not use (12 atoms): 17 s on 4 vCPUs (AMD EPYC).", "r²SCAN single point, 8 runs (12 atoms): from 12 s (120 k-points, light settings) to 84 s (120 k-points, spin-polarised, light settings) on 4 vCPUs (AMD EPYC), summing to 5.1 min.", "r²SCAN single point, 3 runs (12 atoms): from 9 s (270 k-points) to 32 s (120 k-points, spin-polarised, light settings) on 16 vCPUs (AMD EPYC), summing to 56 s.", "r²SCAN relaxation (12 atoms, 144 k-points, 4 steps): 12 s on 16 vCPUs (AMD EPYC).", "r²SCAN single point with band energies (12 atoms, 144 k-points, bands at 116 k-points): 11 s on 16 vCPUs (AMD EPYC).", "Together these used 43 vCPU-minutes."]}}